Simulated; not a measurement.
{"formula": "Na2InSnCl5", "space_group": "Cmc2_1", "property": "relaxed structure and formation energy", "method": {"name": "r²SCAN+rVV10", "program": "dft"}, "notes": ["DFT took every step of the relaxation. No distortion of lower symmetry was looked for, except any that an order of spins or orbitals brings, so the crystal may be unstable against one.", "The values with spin–orbit coupling rest on a further run, with no atom moved. All the others leave it out.", "The hull is built from a list of measured and predicted phases of these elements, in the same method. Most of those were relaxed by a learned potential and then loosely by DFT, which in a few left the potential's cell as it was.", "A label such as Na1 counts that element's sites, in the structure's order.", "The formation energy is relative to bcc Na, fcc In, grey Sn and Cl₂ molecules.", "Our list of phases has no other structure of this formula, so none was compared.", "The gap of a halide in r²SCAN+rVV10 is typically 25 to 35% too narrow, by our tests."], "caution": "Some of these results are doubtful; see the notes after them.", "values": {"formation_energy_eV_per_atom": -1.503, "energy_above_hull_meV_per_atom": 104, "cohesive_energy_eV_per_atom": 3.16, "band_gap_eV": 2.61, "gap_is_direct": true, "least_direct_gap_eV": 2.61, "density_g_per_cm3": 3.05, "volume_Å3_per_atom": 27.67, "magnetic_order": "none", "formation_energy_with_spin_orbit_eV_per_atom": -1.498, "band_gap_with_spin_orbit_eV": 2.59, "least_direct_gap_with_spin_orbit_eV": 2.59, "dimensions_of_bonding": 3, "is_polar": true, "nearest_neighbours_Å": {"Sn–Cl": 2.6, "Na–Cl": 2.71, "In–Cl": 2.97}, "neighbours": {"Na1": "6 Cl at 2.71 to 2.87 Å [NaCl₆ octahedron, angles 79 to 108°]", "Na2": "6 Cl at 2.74 to 3.10 Å [distorted NaCl₆ trigonal prism]", "In": "6 Cl at 2.97 to 3.44 Å [1 more Cl at 4.07 Å]", "Sn": "5 Cl (1 at 2.60, 2 at 2.81 and 2 at 2.86 Å) [1 more Cl at 3.37 Å]", "Cl1": "2 Na at 2.87 and 2.89 Å and 2 In at 2.97 Å", "Cl2": "2 Sn at 2.81 Å, 1 Na at 2.84 Å and 2 In at 3.44 Å", "Cl3": "1 Na at 2.76 Å, 2 Sn at 2.86 Å and 1 In at 3.16 Å", "Cl4": "1 Sn at 2.60 Å and 4 Na (2 at 2.83 and 2 at 3.10 Å)", "Cl5": "4 Na (2 at 2.71 and 2 at 2.74 Å) and 1 In at 3.14 Å"}, "shortest_distances_of_other_pairs_Å": {"Na–Na": 3.38}, "lowest_mixture_of_other_formulas": [{"formula": "Na3InCl6", "space_group": "P-31c", "share_of_atoms": 0.741, "formation_energy_eV_per_atom": -1.877, "structure_is_from": "the Materials Project"}, {"formula": "InCl3", "space_group": "C2/m", "share_of_atoms": 0.148, "formation_energy_eV_per_atom": -1.461, "structure_is_by_analogy": true}, {"formula": "Sn", "share_of_atoms": 0.111}], "energy_above_that_mixture_meV_per_atom": 104, "lower_form_from_a_second_start": {"space_group": "Cmc2_1", "cell": {"a": 3.966, "b": 21.675, "c": 11.1}, "sites": [["Na", "4a", 0, 0.0415, 0], ["Na", "4a", 0, 0.0837, 0.3161], ["In", "4a", 0, 0.3735, 0.1768], ["Sn", "4a", 0, 0.2869, 0.6027], ["Cl", "4a", 0, 0.0409, 0.7476], ["Cl", "4a", 0, 0.1748, 0.943], ["Cl", "4a", 0, 0.2062, 0.2825], ["Cl", "4a", 0, 0.4055, 0.6419], ["Cl", "4a", 0, 0.4497, 0.9706]]}}, "structure": {"cell": {"a": 4.016, "b": 19.601, "c": 12.656}, "sites": [["Na", "4a", 0, 0.0254, 0], ["Na", "4a", 0, 0.0975, 0.3126], ["In", "4a", 0, 0.3847, 0.2116], ["Sn", "4a", 0, 0.2907, 0.5556], ["Cl", "4a", 0, 0.119, 0.5384], ["Cl", "4a", 0, 0.1608, 0.9203], ["Cl", "4a", 0, 0.2237, 0.2153], ["Cl", "4a", 0, 0.4151, 0.6272], ["Cl", "4a", 0, 0.4906, 0.8672]], "relaxed_in": "r²SCAN+rVV10", "before_relaxation": {"source": "a calculated one from the Alexandria database", "space_group": "Cmc2_1", "cell": {"a": 4.169, "b": 18.466, "c": 14.237}, "sites": [["Na", "4a", 0, 0.024, 0], ["Na", "4a", 0, 0.1202, 0.3622], ["In", "4a", 0, 0.4005, 0.2162], ["Sn", "4a", 0, 0.2981, 0.584], ["Cl", "4a", 0, 0.1241, 0.5663], ["Cl", "4a", 0, 0.1726, 0.9526], ["Cl", "4a", 0, 0.2214, 0.2246], ["Cl", "4a", 0, 0.438, 0.6243], ["Cl", "4a", 0, 0.4736, 0.88]]}}, "notes_on_the_results": {"notes": ["The crystal's relaxation moved far from the starting structure.", "Through its 6 Cl, Na1 shares a face with 1 Na, edges with 3 Na, 2 In and 2 Sn, and corners with 4 Na (Na–Cl–Na 149 to 158°) and 2 In. Through its 6 Cl, Na2 shares a face with 1 Na, edges with 3 Na and 2 Sn, and corners with 4 Na (Na–Cl–Na 149 to 158°) and 5 In. Through its 6 Cl, In shares edges with 2 Na, 2 In and 1 Sn, and corners with 7 Na and 4 Sn. Through its 5 Cl, Sn shares edges with 4 Na, 1 In and 2 Sn, and corners with 4 In.", "Started from a learned potential's guess instead, DFT relaxes the crystal into another form, with space group Cmc2_1 and 26.50 Å³ per atom, which is 38 meV per atom lower, and which the energy above the hull doesn't count.", "Neighbours in that form: Na1 has 7 Cl at 2.78 to 3.28 Å. Na2 has 6 Cl at 2.68 to 2.81 Å [NaCl₆ octahedron, angles 80 to 111°]. In has 3 Cl (1 at 2.82 and 2 at 2.83 Å) [InCl₃ trigonal pyramid]. Sn has 5 Cl (1 at 2.61, 2 at 2.79 and 2 at 2.82 Å). Cl1 has 3 Na (1 at 2.80, 1 at 2.81 and 1 at 3.28 Å) and 2 In at 2.83 Å. Cl2 and Cl3 have 2 Sn at 2.79 to 2.82 Å and 1 Na at 2.68 to 2.96 Å. Cl4 has 1 Sn at 2.61 Å and 4 Na at 2.78 Å. Cl5 has 4 Na (2 at 2.72 and 2 at 2.83 Å) and 1 In at 2.82 Å. The shortest Na–Na distance is 3.40 Å, In–In 3.97 Å and Sn–Sn 3.97 Å.", "In that form the strongest bonds, judged by their lengths, form layers, and the shortest contact between those is Cl–Cl at 3.71 Å.", "The other values and the later notes are of the crystal, and not of that form.", "No moments survive from a start with parallel spins.", "The band gap is direct, at the zone-boundary point k = (0.5, 0.5, 0). The valence bands are as high at a point near k = (0.51, 0.08, 0), to within 0.01 eV. Here k is in the reciprocal axes of the conventional cell."], "on_the_method": {"known_error": "On compounds with a large volume per atom in our tests, it missed measured formation enthalpies by 0.06 eV per atom and volumes by 1.7% on average. Its competing phases and elements may have used any of our builds. Put on one zero, their energies agreed within 0.13 meV per atom in nine of ten, but about one magnetic run in fifty ended in another state."}}, "run_times": {"relaxation_and_ground_state": ["The learned potential PET-MAD, first guess at the structure, which DFT may not use (18 atoms): 20 s on 4 vCPUs (AMD EPYC).", "r²SCAN+rVV10 single point, 3 runs (18 atoms, 20 k-points): from 30 s to 53 s (spin-polarised) on 4 vCPUs (Intel Xeon), summing to 2.0 min.", "r²SCAN+rVV10 relaxation, 7 runs (18 atoms): from 9 s (20 k-points, 2 steps) to 40 s (20 k-points, 16 steps) on 16 vCPUs (Intel Xeon), summing to 2.2 min.", "r²SCAN+rVV10 single point with band energies, 3 runs (18 atoms, 20 k-points): from 11 s (bands at 17 k-points) to 17 s (bands at 48 k-points) on 16 vCPUs (Intel Xeon), summing to 44 s.", "r²SCAN+rVV10+SOC single point with band energies (18 atoms, 20 k-points, bands at 11 k-points): 22 s on 16 vCPUs (Intel Xeon).", "Together these used 63 vCPU-minutes."]}}